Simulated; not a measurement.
{"formula": "Rb4Y3ScS8", "space_group": "R-3m", "property": "band gap", "method": {"name": "HSE06, without phonons or spin–orbit coupling, but for the values that name the coupling", "program": "dft", "known_error": "In our tests on 150 semiconductors to which it gave 1 to 4 eV, HSE06 missed the measured gap by 0.3 eV on average, and was up to about 1 eV too narrow in ionic ones."}, "notes": ["Whether the gap is direct is left open, since the calculated cell is nearly 4 copies of a smaller one, whose bands it folds together."], "values": {"band_gap_eV": 3.07, "gap_type": null, "least_direct_gap_eV": null, "band_gap_with_spin_orbit_eV": 3.04}, "structure": {"cell": {"a": 7.988, "c": 22.795}, "sites": [["Rb", "3a", 0, 0, 0], ["Rb", "9e", 0.5, 0, 0], ["Y", "9d", 0.5, 0, 0.5], ["Sc", "3b", 0, 0, 0.5], ["S", "6c", 0, 0, 0.2318], ["S", "18h", 0.1611, 0.8389, 0.5634]], "relaxed_in": "r²SCAN+rVV10", "starting_structure": "a calculated one from the Alexandria database"}, "ground_state": {"method": "r²SCAN+rVV10", "program": "dft", "energy_above_hull_meV_per_atom": 9, "band_gap_eV": 2.42, "magnetic_order": "none"}, "notes_on_the_results": {"notes": ["The gap with spin–orbit coupling is HSE06's, less the 0.03 eV that the coupling takes from the gap in r²SCAN on this structure."]}, "run_times": {"this_property": ["HSE06 single point with band energies (16 atoms, 25 k-points, bands at 2 k-points): 19 s on 16 vCPUs (AMD EPYC).", "r²SCAN single point, 2 runs (16 atoms): 5 s (25 k-points) and 13 s (100 k-points) on 4 vCPUs (AMD EPYC).", "r²SCAN single point with band energies (16 atoms, 25 k-points, bands at 38 k-points): 7 s on 16 vCPUs (AMD EPYC).", "r²SCAN single point with band energies (16 atoms, 25 k-points, bands at 3 k-points): 6 s on 4 vCPUs (AMD EPYC).", "r²SCAN+SOC single point with band energies (16 atoms, 25 k-points, with a search for the band edges over many further k-points): 13 s on 16 vCPUs (AMD EPYC).", "Together these used 12 vCPU-minutes.", "Of these, the runs added for a study of the band edges with spin–orbit coupling (methods run: r²SCAN, r²SCAN+SOC) used 6.9 vCPU-minutes.", "A calculation may also rest on runs that weren't added for it."]}}